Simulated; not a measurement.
{"formula": "YZnGa", "space_group": "P6_3/mmc", "property": "electric field gradients and quadrupole couplings", "method": {"name": "r²SCAN", "program": "dft", "known_error": "In our tests on 74 crystals, 83 quadrupole couplings of various elements lay typically 10% from the measured ones, and within 25% four times in five, though small ones can be far off."}, "notes": ["The gradients are for atoms at rest. Vzz is the tensor's principal value of largest size. A coupling is the size of eQVzz/h, for the isotope's tabulated quadrupole moment Q (Stone, IAEA, INDC(NDS)-0833, 2021).", "The remaining notes are on the crystal's structure and ground state.", "A real form can lie above another if it is made at high pressure or temperature. DFT can also misrank two forms, as r²SCAN puts rutile above anatase, and hcp Co above bcc."], "caution": "Some of these results are doubtful; see the notes after them.", "structure": {"cell": {"a": 4.351, "c": 7.348}, "sites": [["Y", "2a", 0, 0, 0], ["Zn", "2c", "1/3", "2/3", 0.25], ["Ga", "2d", "1/3", "2/3", 0.75]], "relaxed_in": "r²SCAN", "starting_structure": "a calculated one from the Materials Project"}, "values": {"sites": {"Y": {"Vzz_1e21_V_per_m2": -1.98, "asymmetry": 0.0}, "Zn": {"Vzz_1e21_V_per_m2": 7.3, "asymmetry": 0.0, "isotope": "67Zn", "quadrupole_coupling_size_MHz": 21.5, "highest_NQR_line_MHz": 6.46}, "Ga": {"Vzz_1e21_V_per_m2": 4.29, "asymmetry": 0.0, "Vzz_axis": "along c", "isotope": "69Ga", "quadrupole_coupling_size_MHz": 17.7, "highest_NQR_line_MHz": 8.87}}}, "ground_state": {"method": "r²SCAN", "program": "dft", "energy_above_hull_meV_per_atom": 24, "magnetic_order": "none"}, "notes_on_the_results": {"notes": ["By Löwdin's projections, Ga's p orbital along the axis of Vzz holds 1.01 electrons, and the two across it 1.05 each on average. These counts move charge from anions to cations, so they compare only between sites with like neighbours, and to about 0.03 electron. So small an imbalance says little about the gradient.", "At Y and Zn, a coarser mesh of k-points may change the gradient by up to a quarter, or by 0.04 × 10²¹ V/m² where it is small.", "The remaining notes are on the crystal's structure and ground state.", "The crystal lies 24 meV per atom above another structure of this formula, one built by analogy with a form of ErZnGa, in space group P6_3mc."]}, "run_times": {"this_property": ["r²SCAN single point with electric field gradients, 2 runs (6 atoms): 21 s (2,025 k-points) and 33 s (3,971 k-points) on 4 vCPUs (Intel Xeon).", "r²SCAN single point (6 atoms, 1,008 k-points): 6 s on 4 vCPUs (AMD EPYC).", "Together these used 4.0 vCPU-minutes."]}}